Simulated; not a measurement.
{"formula": "Ti4Co3Cu", "space_group": "Pmmm", "property": "plasma frequency and Fermi velocity", "method": {"name": "r²SCAN", "program": "The DFT code and BoltzTraP2 26.3.1", "known_error": "In our tests on 28 metals, its plasma frequencies missed the measured ones by 13% in the median and were mostly too high, most of all in the magnets Fe and FeSn, at 1.7 and 2.6 times the measured."}, "notes": ["BoltzTraP2 interpolated the bands from 322 irreducible k-points. The sums over the Fermi surface are at 300 K, without spin–orbit coupling. The plasma frequency is Drude's, unscreened. All electrons are taken to have one mean free path λ, which isn't calculated. Correlations that make electrons heavier are left out.", "These are the figures of the magnetic order that is given, and can change much with that order.", "The remaining notes are on the crystal's structure and ground state.", "r²SCAN puts the magnetic metals Cr, Fe and Co too low in energy beside many of their compounds, so one that has been made can seem unstable, most of all where that element is among its competing phases.", "r²SCAN can give a metal moments that are too large, or that the real one lacks, and can choose the wrong order."], "structure": {"cell": {"a": 3.006, "b": 4.267, "c": 8.497}, "sites": [["Ti", "1a", 0, 0, 0], ["Ti", "1c", 0, 0, 0.5], ["Ti", "2r", 0, 0.5, 0.2459], ["Co", "1f", 0.5, 0.5, 0], ["Co", "2s", 0.5, 0, 0.2494], ["Cu", "1h", 0.5, 0.5, 0.5]], "relaxed_in": "r²SCAN", "starting_structure": "a calculated one from the Alexandria database"}, "values": {"plasma_frequency_eV": 3.95, "rms_fermi_velocity_1e5_m_per_s": 3.86, "resistivity_times_mean_free_path_1e-16_ohm_m2": 13.2, "lowest_plasma_frequency_eV": 3.74, "highest_plasma_frequency_eV": 4.22, "resistivity_times_mean_free_path_along_best_axis_1e-16_ohm_m2": 11.0, "resistivity_times_mean_free_path_along_worst_axis_1e-16_ohm_m2": 15.3, "spin_polarisation_of_current_percent": 66}, "ground_state": {"method": "r²SCAN", "program": "dft", "energy_above_hull_meV_per_atom": 32, "magnetic_order": "ferrimagnetic"}, "notes_on_the_results": {"notes": ["The plasma frequency is 4.22 eV along a, 3.87 along b and 3.74 along c, with a root mean square of 3.95.", "The resistivity times λ is 11.0 × 10⁻¹⁶ Ω m² along a, 14.0 along b and 15.3 along c, with a harmonic mean of 13.2.", "The mean plasma frequency is 3.60 eV for the majority spin and 1.63 eV for the minority spin, which add in squares. In these sums the two spins have 0.40 and 0.14 states per eV and atom, with root-mean-square velocities of 4.10 and 3.10 × 10⁵ m/s. With one relaxation time, the current's spin polarisation is 66%, in favour of the majority spin."]}, "run_times": {"this_property": ["r²SCAN single point with band energies, 3 runs (8 atoms, 768 k-points, spin-polarised): from 18 s (bands at 130 k-points) to 23 s (bands at 320 k-points) on 16 vCPUs (AMD EPYC), summing to 63 s.", "BoltzTraP2, band interpolation and Boltzmann transport, 2 runs (8 atoms, 15 bands): 7 s (130 irreducible k-points) and 8 s (322 irreducible k-points) on 4 vCPUs (Intel Xeon).", "Together these used 18 vCPU-minutes."]}}